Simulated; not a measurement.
{"molecule": "MoOS2", "what": "How oxodisulfidomolybdenum ionises, takes up an electron and breaks into ions, in the gas", "formula": "MoOS2", "about": "Each species is calculated as one molecule in vacuum, in its lowest form found. Molecules are chosen to fill series, and some have never been made.", "series": ["The ions of MoO₃₋ₙSₙ, in the gas", "The ions of MoOSₙ, in the gas", "Ions by the loss of O from MoO₃₋ₙSₙ, in the gas", "Ions by the loss of O from MoOSₙ, in the gas", "Ions by the loss of S from MoO₃₋ₙSₙ, in the gas"], "method": {"program": "PySCF 2.15.1, with density fitting. Our own code converges most of its orbitals, by direct minimisation, moves the atoms, and does some of its sums in a faster order.", "structures": "Relaxed in ωB97X-D3(BJ) and def2-TZVP (def2-SVP on C and H past 12 atoms), with core potentials beyond Kr, and with diffuse s and p functions for an anion. Differences of its forces gave the harmonic vibrations. Hirshfeld's charges and spins rest on spherical, spin-restricted Hartree–Fock atoms in their ground configurations, with fractional fillings.", "search": "A neutral's shapes, conformers and spins were searched with the learned potential OrbMol-v2, and then with DFT. Each ion was relaxed in its likely spins, first in def2-SVP, from the neutral's structure, from forms that the potential proposed and, with up to 8 atoms, from stretched and bent ones. It's the lowest form that any start reached, even if its bonds changed. Other isomers weren't searched for, and may lie lower.", "energies": "Differences of single points on those structures, with all electrons and scalar relativity (X2C), in x2c-TZVPPall with diffuse s, p and d functions (on H, x2c-TZVPall with a diffuse s). Each electronic state is the lowest found in ωB97X-D3(BJ), and the other methods start from it. Open shells are unrestricted, and so is a singlet where that was found to lower it. The main method is ωB97M-V, whose VV10 term is added after convergence, and B2GP-PLYP is a double hybrid. Each species has the spin that is lowest in ωB97M-V, unless all three other functionals put another lower. PBE0, and r²SCAN more so, tend to spread a hole or an extra electron too widely, which makes such ions too stable. An anion counts only if it holds its electron, in ωB97M-V and at its own structure, since the energy of one that doesn't depends on the basis.", "CCSD(T)": "On BHandHLYP's determinant of the same state, in x2c-QZVPPall with diffuse s to f functions (on H, x2c-TZVPPall with diffuse s and p). The empty orbitals are cut to the natural ones with fillings over about 10⁻⁴, and MP2 adds the rest. The valence is correlated, with the outer core of groups 1 to 12 and the filled d shell of groups 13 and 14. It isn't extrapolated to a complete basis.", "shared_terms": "Every method's value includes the same spin–orbit shift, from two-component X2C with Boettger's screening, in a split-valence basis, with 30% exact and 70% non-collinear Slater exchange, whose spin part is scaled where a transition metal's spin would otherwise change. In tests that scaling itself lowered a state by up to 0.14 eV (2% of an ionisation energy), and which states had it isn't recorded. The shift can also miss much of a degenerate level's lowering, which matters most in small radicals of heavy metals. Adiabatic values and thresholds are for 0 K, with the same unscaled zero-point energies. Vertical ones have none. An affinity is positive where the anion lies below the neutral."}, "checks_against_measurements": ["On 24 measured vertical ionisation energies of transition metals' compounds (d⁰ and d¹⁰ halides and oxides, metallocenes and two carbonyls), ωB97M-V is off by a mean of 0.22 eV (2.3%), which passes the limit of 5% that was set beforehand, as do its trends. It had no case like this one, so this counts as unchecked.", "On 23 measured adiabatic ionisation energies of transition metals' compounds (small oxides, carbonyls, Cp compounds and three monofluorides), ωB97M-V is off by a mean of 0.22 eV (2.9%), which passes the limit of 5% that was set beforehand, as do its trends. It had no case like this one, so this counts as unchecked.", "On 36 measured adiabatic electron affinities of transition metals' compounds (mostly oxides and carbonyls, with only two halides), ωB97M-V is off by a mean of 0.20 eV (9.8%), which passes the limit of 12% that was set beforehand, as do its trends. It had no case like this one, so this counts as unchecked.", "On 14 measured vertical detachment energies (two thirds of them of metal halides' closed-shell anions), ωB97M-V is off by a mean of 0.13 eV (2.7%), but that is too few to judge. It gave no value for 1 more. Its mean signed error is -2.0%, and its largest is 0.22 eV. Its differences between related molecules are 17% off, and 5 of the 5 that are clearly not zero have the right sign. The other methods' mean errors are PBE0-D3(BJ) 11.1% on 14, r²SCAN-D4 15.0% on 14, B2GP-PLYP-D3(BJ) 5.4% on 14, CCSD(T) 1.2% on 14.", "On 16 measured thresholds of dissociative ionisation (of halomethanes, three hydrides and three carbonyls), ωB97M-V is off by a mean of 0.25 eV (2.1%), which passes the limit of 3% that was set beforehand, as do its trends. It had no case like this one, so this counts as unchecked.", "Vertical affinities and the other thresholds have no check of their own."], "check_of_the_search": "120 of these molecules, of up to 25 atoms, were drawn at random and calculated again from other starts, with twice the search. Of 63 main-group ones, 59 kept their ionisation energies and adiabatic affinity within 0.05 eV (about 0.5% of an ionisation energy), and in 1 a value changed by over 0.2 eV or only one search found the ion. Of 57 with a transition metal, 54 kept their ionisation energies and adiabatic affinity within 0.05 eV (about 0.5% of an ionisation energy), and in none a value changed by over 0.2 eV or only one search found the ion.", "check_in_a_second_code": "Psi4 1.11 repeated ωB97M-V's single points for 56 small molecules drawn at random, from its own first guess and with no search for the electronic state. Of 99 adiabatic ionisation energies and affinities, 88 agree within 0.02 eV (about 0.2% of an ionisation energy, or 1% of an affinity), and 9 differ by over 0.1 eV. In 8 of those Psi4's total energies are the higher, as they would be if it stopped in a higher state. The median difference is 0.3 meV. ", "doubts": ["Some of these results are doubtful; see the notes after them."], "ionisation": {"vertical_ionisation_energy": {"eV": {"ωB97M-V": 9.31, "PBE0-D3(BJ)": 9.25, "r²SCAN-D4": 9.21, "B2GP-PLYP-D3(BJ)": 9.62, "CCSD(T)": 9.35}, "agreement": "They agree on its sign, and span 0.41 eV (4% of ωB97M-V's).", "of_which_eV": {"spin–orbit": 0.0}}, "adiabatic_ionisation_energy": {"the_ion_is": "rearranged", "eV": {"ωB97M-V": 8.13, "PBE0-D3(BJ)": 8.23, "r²SCAN-D4": 8.52, "B2GP-PLYP-D3(BJ)": 9.06, "CCSD(T)": 8.69}, "agreement": "They agree on its sign, and span 0.93 eV (11% of ωB97M-V's).", "of_which_eV": {"zero-point": -0.01, "spin–orbit": 0.0}}, "the_ion's_relaxation_from_the_neutral's_structure_in_ωB97M-V_eV": -1.18, "the_orbital_that_is_emptied_in_ωB97M-V": {"percent_on": {"S 3p": 96}, "rms_radius_Å": 2.1, "without_that_electron_it_is_a": "doublet"}, "notes": ["MoOS2⁺ has 1 new S–S contact at a bonding distance (2.00 Å).", "A spectrum is unlikely to show the adiabatic value, since that form is so unlike the neutral, and a barrier may lie between them.", "In the search's def2-SVP, the lowest form with the neutral's bonds is a doublet 0.6 eV higher, which may not be a minimum."]}, "attachment": {"vertical_electron_affinity": {"eV": {"ωB97M-V": 3.28, "PBE0-D3(BJ)": 3.2, "r²SCAN-D4": 3.12, "B2GP-PLYP-D3(BJ)": 2.87, "CCSD(T)": 3.07}, "agreement": "They agree on its sign, and span 0.41 eV (12% of ωB97M-V's).", "of_which_eV": {"spin–orbit": 0.0}}, "adiabatic_electron_affinity": {"eV": {"ωB97M-V": 3.66, "PBE0-D3(BJ)": 3.53, "r²SCAN-D4": 3.44, "B2GP-PLYP-D3(BJ)": 3.17, "CCSD(T)": 3.46}, "agreement": "They agree on its sign, and span 0.49 eV (13% of ωB97M-V's).", "of_which_eV": {"zero-point": 0.02, "spin–orbit": 0.0}}, "anion's_vertical_detachment_energy": {"eV": {"ωB97M-V": 4.01, "PBE0-D3(BJ)": 3.95, "r²SCAN-D4": 3.83, "B2GP-PLYP-D3(BJ)": 3.58, "CCSD(T)": 3.84}, "agreement": "They agree on its sign, and span 0.43 eV (11% of ωB97M-V's).", "of_which_eV": {"spin–orbit": 0.0}}, "the_ion's_relaxation_from_the_neutral's_structure_in_ωB97M-V_eV": -0.36, "the_extra_electron's_orbital_in_the_relaxed_anion_in_ωB97M-V": {"percent_on": {"Mo 4d": 65, "Mo 5s": 17, "S 3p": 10, "O 2p": 5}, "rms_radius_Å": 1.5, "without_that_electron_it_is_a": "singlet"}}, "breaking": {"a_threshold_is": "The least energy that an electron has to bring, for two parts at rest in their lowest forms. An ion can appear later than that, since no barrier or rate of breaking is calculated, and attachment happens only at the molecule's resonances, which aren't calculated either. A negative threshold means that the step gives out energy. To break a bond into neutrals or an ion pair, an electron usually has to excite the molecule first, which can take several eV more than the energy given. Only the breaks that are listed were calculated, and another, such as one within a ligand or the loss of H2 or HX, may need less.", "breaks": [{"parts": [{"species": "MoS2", "name": "molybdenum disulfide", "spins": {"MoS2": "triplet", "MoS2⁺": "doublet", "MoS2⁻": "quartet"}, "in_ωB97M-V_eV": {"adiabatic ionisation energy": 8.11, "adiabatic electron affinity": 2.68}}, {"species": "O", "name": "oxygen atom", "spins": {"O": "triplet", "O⁺": "quartet", "O⁻": "doublet"}, "in_ωB97M-V_eV": {"adiabatic ionisation energy": 13.79, "adiabatic electron affinity": 1.47}}], "thresholds": [{"bond dissociation energy at 0 K": "MoOS2 → MoS2 + O", "eV": {"ωB97M-V": 5.65, "PBE0-D3(BJ)": 5.64, "r²SCAN-D4": 6.03, "B2GP-PLYP-D3(BJ)": 6.26, "CCSD(T)": 5.98}, "agreement": "They agree on its sign, and span 0.62 eV (11% of ωB97M-V's).", "of_which_eV": {"zero-point": -0.1, "spin–orbit": 0.0}}, {"dissociative ionisation": "e⁻ + MoOS2 → MoS2⁺ + O + 2 e⁻", "eV": {"ωB97M-V": 13.76, "PBE0-D3(BJ)": 13.79, "r²SCAN-D4": 14.15, "B2GP-PLYP-D3(BJ)": 14.64, "CCSD(T)": 13.96}, "agreement": "They agree on its sign, and span 0.88 eV (6% of ωB97M-V's).", "of_which_eV": {"zero-point": -0.09, "spin–orbit": 0.0}, "dissociation_energy_of_MoOS2⁺_into_these_in_ωB97M-V_eV": 5.63}, {"dissociative ionisation": "e⁻ + MoOS2 → MoS2 + O⁺ + 2 e⁻", "eV": {"ωB97M-V": 19.44, "PBE0-D3(BJ)": 19.47, "r²SCAN-D4": 19.72, "B2GP-PLYP-D3(BJ)": 19.91, "CCSD(T)": 19.48}, "agreement": "They agree on its sign, and span 0.47 eV (2% of ωB97M-V's).", "of_which_eV": {"zero-point": -0.1, "spin–orbit": 0.0}, "dissociation_energy_of_MoOS2⁺_into_these_in_ωB97M-V_eV": 11.31}, {"dissociative attachment": "e⁻ + MoOS2 → MoS2⁻ + O", "eV": {"ωB97M-V": 2.97, "PBE0-D3(BJ)": 3.02, "r²SCAN-D4": 3.49, "B2GP-PLYP-D3(BJ)": 3.88, "CCSD(T)": 3.42}, "agreement": "They agree on its sign, and span 0.91 eV (31% of ωB97M-V's).", "of_which_eV": {"zero-point": -0.11, "spin–orbit": 0.0}, "dissociation_energy_of_MoOS2⁻_into_these_in_ωB97M-V_eV": 6.63}, {"dissociative attachment": "e⁻ + MoOS2 → MoS2 + O⁻", "eV": {"ωB97M-V": 4.18, "PBE0-D3(BJ)": 4.27, "r²SCAN-D4": 4.54, "B2GP-PLYP-D3(BJ)": 4.89, "CCSD(T)": 4.59}, "agreement": "They agree on its sign, and span 0.71 eV (17% of ωB97M-V's).", "of_which_eV": {"zero-point": -0.1, "spin–orbit": 0.0}, "dissociation_energy_of_MoOS2⁻_into_these_in_ωB97M-V_eV": 7.84}, {"ion pair": "e⁻ + MoOS2 → MoS2⁺ + O⁻ + e⁻", "eV": {"ωB97M-V": 12.29, "PBE0-D3(BJ)": 12.42, "r²SCAN-D4": 12.66, "B2GP-PLYP-D3(BJ)": 13.26, "CCSD(T)": 12.57}, "agreement": "They agree on its sign, and span 0.97 eV (8% of ωB97M-V's).", "of_which_eV": {"zero-point": -0.09, "spin–orbit": 0.0}}]}, {"parts": [{"species": "MoOS", "name": "oxosulfidomolybdenum", "spins": {"MoOS": "triplet", "MoOS⁺": "doublet", "MoOS⁻": "quartet"}, "in_ωB97M-V_eV": {"adiabatic ionisation energy": 8.34, "adiabatic electron affinity": 2.42}}, {"species": "S", "name": "sulfur atom", "spins": {"S": "triplet", "S⁺": "quartet", "S⁻": "doublet"}, "in_ωB97M-V_eV": {"adiabatic ionisation energy": 10.38, "adiabatic electron affinity": 2.13}}], "thresholds": [{"bond dissociation energy at 0 K": "MoOS2 → MoOS + S", "eV": {"ωB97M-V": 3.97, "PBE0-D3(BJ)": 4.11, "r²SCAN-D4": 4.37, "B2GP-PLYP-D3(BJ)": 4.58, "CCSD(T)": 4.28}, "agreement": "They agree on its sign, and span 0.61 eV (15% of ωB97M-V's).", "of_which_eV": {"zero-point": -0.06, "spin–orbit": -0.01}}, {"dissociative ionisation": "e⁻ + MoOS2 → MoOS⁺ + S + 2 e⁻", "eV": {"ωB97M-V": 12.31, "PBE0-D3(BJ)": 12.5, "r²SCAN-D4": 12.71, "B2GP-PLYP-D3(BJ)": 12.65, "CCSD(T)": 12.48}, "agreement": "They agree on its sign, and span 0.40 eV (3% of ωB97M-V's).", "of_which_eV": {"zero-point": -0.06, "spin–orbit": 0.0}, "dissociation_energy_of_MoOS2⁺_into_these_in_ωB97M-V_eV": 4.19}, {"dissociative ionisation": "e⁻ + MoOS2 → MoOS + S⁺ + 2 e⁻", "eV": {"ωB97M-V": 14.35, "PBE0-D3(BJ)": 14.51, "r²SCAN-D4": 14.74, "B2GP-PLYP-D3(BJ)": 14.84, "CCSD(T)": 14.53}, "agreement": "They agree on its sign, and span 0.49 eV (3% of ωB97M-V's).", "of_which_eV": {"zero-point": -0.06, "spin–orbit": 0.0}, "dissociation_energy_of_MoOS2⁺_into_these_in_ωB97M-V_eV": 6.23}, {"dissociative attachment": "e⁻ + MoOS2 → MoOS⁻ + S", "eV": {"ωB97M-V": 1.55, "PBE0-D3(BJ)": 1.74, "r²SCAN-D4": 2.07, "B2GP-PLYP-D3(BJ)": 2.41, "CCSD(T)": 1.93}, "agreement": "They agree on its sign, and span 0.86 eV (55% of ωB97M-V's).", "of_which_eV": {"zero-point": -0.08, "spin–orbit": -0.01}, "dissociation_energy_of_MoOS2⁻_into_these_in_ωB97M-V_eV": 5.2}, {"dissociative attachment": "e⁻ + MoOS2 → MoOS + S⁻", "eV": {"ωB97M-V": 1.84, "PBE0-D3(BJ)": 2.04, "r²SCAN-D4": 2.24, "B2GP-PLYP-D3(BJ)": 2.57, "CCSD(T)": 2.26}, "agreement": "They agree on its sign, and span 0.73 eV (40% of ωB97M-V's).", "of_which_eV": {"zero-point": -0.06, "spin–orbit": -0.03}, "dissociation_energy_of_MoOS2⁻_into_these_in_ωB97M-V_eV": 5.5}, {"ion pair": "e⁻ + MoOS2 → MoOS⁺ + S⁻ + e⁻", "eV": {"ωB97M-V": 10.18, "PBE0-D3(BJ)": 10.43, "r²SCAN-D4": 10.58, "B2GP-PLYP-D3(BJ)": 10.65, "CCSD(T)": 10.46}, "agreement": "They agree on its sign, and span 0.47 eV (5% of ωB97M-V's).", "of_which_eV": {"zero-point": -0.06, "spin–orbit": -0.02}}]}], "notes": ["In ωB97M-V the lowest dissociative ionisation here is e⁻ + MoOS2 → MoOS⁺ + S + 2 e⁻, at 12.31 eV. It's the lowest in the other methods too.", "In ωB97M-V the lowest dissociative attachment here is e⁻ + MoOS2 → MoOS⁻ + S, at 1.55 eV. It's the lowest in the other methods too."]}, "structures": [{"species": "MoOS2", "spin": "singlet", "starts_relaxed": {"by the learned potential": 16, "by DFT": 5}, "in_ωB97X-D3(BJ)": {"parts": [{"part": "Mo", "count": 1, "Hirshfeld_charge_e": 0.79}, {"part": "O", "count": 1, "distances_Å": {"Mo–O": 1.668}, "Hirshfeld_charge_e": -0.32}, {"part": "S", "count": 2, "distances_Å": {"Mo–S": 2.106}, "Hirshfeld_charge_e": -0.24}], "angles_degrees": {"O–Mo–S": [110], "S–Mo–S": [110]}, "zero_point_energy_eV": 0.18, "harmonic_wavenumbers_cm⁻¹": "174 217 287 579 596 1047", "atoms_Å": "Mo 0.000 0.000 0.000; O -0.156 1.214 -1.132; S -1.176 0.418 1.697; S 2.016 -0.224 0.567"}}, {"species": "MoOS2⁺", "spin": "doublet", "⟨S²⟩_in_ωB97M-V": 1.18, "starts_relaxed": {"by the learned potential": 20, "by DFT": 9}, "in_ωB97X-D3(BJ)": {"parts": [{"part": "Mo", "count": 1, "Hirshfeld_charge_e": 0.98, "Hirshfeld_spin": 1.54}, {"part": "O", "count": 1, "distances_Å": {"Mo–O": 1.628}, "Hirshfeld_charge_e": -0.22, "Hirshfeld_spin": 0.0}, {"part": "S", "count": 2, "distances_Å": {"Mo–S": 2.297}, "Hirshfeld_charge_e": 0.12, "Hirshfeld_spin": -0.27}], "angles_degrees": {"O–Mo–S": [119], "S–Mo–S": [52]}, "zero_point_energy_eV": 0.172, "harmonic_wavenumbers_cm⁻¹": "136 185 311 391 632 1123", "atoms_Å": "Mo 0.000 0.000 0.000; O -0.100 1.271 -1.012; S -0.213 0.344 2.261; S 1.638 -0.031 1.611"}}, {"species": "MoOS2⁻", "spin": "doublet", "⟨S²⟩_in_ωB97M-V": 0.77, "starts_relaxed": {"by the learned potential": 20, "by DFT": 8}, "in_ωB97X-D3(BJ)": {"parts": [{"part": "Mo", "count": 1, "Hirshfeld_charge_e": 0.46, "Hirshfeld_spin": 1.04}, {"part": "O", "count": 1, "distances_Å": {"Mo–O": 1.694}, "Hirshfeld_charge_e": -0.44, "Hirshfeld_spin": 0.0}, {"part": "S", "count": 2, "distances_Å": {"Mo–S": 2.16}, "Hirshfeld_charge_e": -0.51, "Hirshfeld_spin": -0.02}], "angles_degrees": {"O–Mo–S": [119], "S–Mo–S": [122]}, "zero_point_energy_eV": 0.158, "harmonic_wavenumbers_cm⁻¹": "46 159 263 515 571 997", "atoms_Å": "Mo 0.000 0.000 0.000; O -0.397 0.699 -1.491; S -1.472 0.008 1.582; S 1.962 -0.868 0.256"}}], "notes_on_the_results": {"doubts": ["ωB97M-V is 0.56 eV from CCSD(T) for the adiabatic ionisation energy (and over 0.35 eV for 4 thresholds), so the main value is unsure.", "CCSD(T) is unsure, since its triples move it by 0.98 eV for e⁻ + MoOS2 → MoS2⁻ + O (and over 0.6 eV for 6 more thresholds).", "The double hybrid lies 0.60 eV outside the other functionals' range for e⁻ + MoOS2 → MoS2⁺ + O⁻ + e⁻. Either side may be wrong, as where one determinant describes a species badly.", "In ωB97M-V, MoOS2⁺ is a mixture of spins (⟨S²⟩ is 1.18, against 0.75 for a pure doublet), and no energy is corrected for that.", "In the reference determinant of B2GP-PLYP-D3(BJ), MoS2 is a mixture of spins (⟨S²⟩ is 2.17, against 2.00 for a pure triplet), which makes B2GP-PLYP-D3(BJ) less sure.", "In the reference determinant of CCSD(T), MoS2⁺ is a mixture of spins (⟨S²⟩ is 1.03, against 0.75 for a pure doublet), which makes CCSD(T) and B2GP-PLYP-D3(BJ) less sure.", "In the reference determinant of CCSD(T), MoOS⁺ is a mixture of spins (⟨S²⟩ is 0.98, against 0.75 for a pure doublet), which makes CCSD(T) less sure.", "In the reference determinant of CCSD(T), MoOS2⁺ at the neutral's structure is a mixture of spins (⟨S²⟩ is 0.95, against 0.75 for a pure doublet), which makes CCSD(T) and B2GP-PLYP-D3(BJ) less sure."]}, "run_times": ["search over shapes, conformers and spins, with the learned potential OrbMol-v2, 3 runs (3 to 4 atoms): 11 to 12 s each on 4 vCPUs (AMD EPYC).", "ωB97X-D3(BJ) relaxations of a neutral species, with its vibrations, and its single points in four functionals and with spin–orbit coupling, and its ions at that structure, its Hartree–Fock orbitals and its dipole in small fields, in PySCF, 5 runs (1 to 4 atoms): 23 to 650 s each on 4 vCPUs (AMD EPYC).", "CCSD(T) in a quadruple-zeta basis, in PySCF, 12 runs (3 to 4 atoms): 122 to 999 s each on 8 vCPUs (AMD EPYC, Intel Xeon).", "search over the ions' shapes, conformers and spins, with the learned potential OrbMol-v2, 3 runs (3 to 4 atoms): 16 to 25 s each on 4 vCPUs (AMD EPYC).", "ωB97X-D3(BJ) relaxations of a cation, with its vibrations, and its single points in four functionals and with spin–orbit coupling, in PySCF, 5 runs (1 to 4 atoms): 7 to 590 s each on 4 vCPUs (AMD EPYC).", "ωB97X-D3(BJ) relaxations of an anion, with its vibrations, and its single points in four functionals and with spin–orbit coupling, in PySCF, 5 runs (1 to 4 atoms): 10 to 737 s each on 4 vCPUs (AMD EPYC).", "CCSD(T) in a quadruple-zeta basis, in PySCF, 6 runs (1 atoms): 5 to 10 s each on 4 vCPUs (AMD EPYC)."]}